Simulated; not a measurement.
{"formula": "Ca4YAg5", "space_group": "P4/mmm", "property": "relaxed structure and formation energy", "method": {"name": "r²SCAN", "program": "dft", "known_error": "On alloys and other crystals with few anions or none in our tests, it missed measured formation enthalpies by 0.05 eV per atom and volumes by 1.5% on average. Its competing phases and elements may have used any of our builds. Put on one zero, their energies agreed within 0.13 meV per atom in nine of ten, but about one magnetic run in fifty ended in another state."}, "notes": ["A learned potential took the relaxation's first steps, and DFT finished it. No distortion of lower symmetry was looked for, except any that an order of spins or orbitals brings, so the crystal may be unstable against one.", "The hull is built from a list of measured and predicted phases of these elements, in the same method. Most of those were relaxed by a learned potential and then loosely by DFT, which in a few left the potential's cell as it was.", "In our tests the cohesive energies of 22 transition metals missed by 0.4 eV per atom on average, and a compound carries its elements' errors in proportion.", "The states at the Fermi level are averaged over about 0.1 eV.", "A label such as Ca1 counts that element's sites, in the structure's order.", "The formation energy is relative to fcc Ca, hcp Y (ferromagnetic in r²SCAN, unlike the real metal; the moments lower that metal by about 40 meV per Y atom) and fcc Ag.", "Our list of phases has no other structure of this formula, so none was compared."], "structure": {"cell": {"a": 3.666, "c": 18.446}, "sites": [["Ca", "2g", 0, 0, 0.1981], ["Ca", "2g", 0, 0, 0.3998], ["Y", "1a", 0, 0, 0], ["Ag", "1d", 0.5, 0.5, 0.5], ["Ag", "2h", 0.5, 0.5, 0.0913], ["Ag", "2h", 0.5, 0.5, 0.3004]], "relaxed_in": "r²SCAN", "before_relaxation": {"source": "a calculated one from the Alexandria database", "space_group": "P4/mmm", "cell": {"a": 3.714, "c": 18.363}, "sites": [["Ca", "2g", 0, 0, 0.1982], ["Ca", "2g", 0, 0, 0.4001], ["Y", "1a", 0, 0, 0], ["Ag", "1d", 0.5, 0.5, 0.5], ["Ag", "2h", 0.5, 0.5, 0.0917], ["Ag", "2h", 0.5, 0.5, 0.3002]]}}, "values": {"formation_energy_eV_per_atom": -0.286, "energy_above_hull_meV_per_atom": 25, "cohesive_energy_eV_per_atom": 2.97, "band_gap_eV": 0.0, "states_at_fermi_level_per_eV_per_atom": 0.79, "unenhanced_sommerfeld_coefficient_mJ_per_K2_per_mol_of_atoms": 1.85, "density_g_per_cm3": 5.28, "volume_Å3_per_atom": 24.8, "magnetic_order": "none", "dimensions_of_bonding": 3, "is_polar": false, "nearest_neighbours_Å": {"Y–Ag": 3.09, "Ca–Ag": 3.17}, "neighbours": {"Ca1": "8 Ag (4 at 3.21 and 4 at 3.26 Å), 1 Y at 3.65 Å and 5 Ca (4 at 3.67 and 1 at 3.72 Å)", "Ca2": "8 Ag (4 at 3.17 and 4 at 3.18 Å) and 6 Ca (4 at 3.67, 1 at 3.70 and 1 at 3.72 Å)", "Y": "8 Ag at 3.09 Å, 2 Ca at 3.65 Å and 4 Y at 3.67 Å", "Ag1": "8 Ca at 3.18 Å and 6 Ag (4 at 3.67 and 2 at 3.68 Å)", "Ag2": "4 Y at 3.09 Å, 4 Ca at 3.26 Å and 5 Ag (1 at 3.37 and 4 at 3.67 Å)", "Ag3": "8 Ca (4 at 3.17 and 4 at 3.21 Å) and 5 Ag (4 at 3.67 and 1 at 3.68 Å)"}, "lowest_mixture_of_other_formulas": [{"formula": "CaAg", "space_group": "Pnma", "share_of_atoms": 0.8, "formation_energy_eV_per_atom": -0.308, "structure_is_by_analogy": true}, {"formula": "YAg", "space_group": "Pm-3m", "share_of_atoms": 0.2, "formation_energy_eV_per_atom": -0.323, "structure_is_from": "the Materials Project"}], "energy_above_that_mixture_meV_per_atom": 25}, "notes_on_the_results": {"notes": ["The CaAg in the mixture lies 2 meV per atom below a measured form, which is in space group Cmcm (COD 1509163).", "The relaxed crystal is itself among the listed phases, one from Alexandria.", "No lower state came from starting with parallel spins."]}, "run_times": {"relaxation_and_ground_state": ["The learned potential PET-MAD, first guess at the structure, which DFT may not use (10 atoms): 13 s on 4 vCPUs (AMD EPYC).", "r²SCAN single point, 5 runs (10 atoms): from 11 s (128 k-points, light settings) to 22 s (392 k-points) on 4 vCPUs (AMD EPYC), summing to 82 s.", "r²SCAN relaxation (10 atoms, 144 k-points, 4 steps): 23 s on 4 vCPUs (AMD EPYC).", "r²SCAN relaxation (10 atoms, 392 k-points, 4 steps): 13 s on 16 vCPUs (AMD EPYC).", "r²SCAN single point with band energies (10 atoms, 256 k-points, bands at 124 k-points): 13 s on 16 vCPUs (AMD EPYC).", "Together these used 15 vCPU-minutes."]}}